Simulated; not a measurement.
{"formula": "CoTiO3", "space_group": "R-3", "property": "relaxed structure and ground state", "method": {"name": "r²SCAN+U (U = 2.3 eV on Co and 1.4 eV on Ti)", "program": "dft", "in_general": "The crystal is relaxed with density functional theory in a plane-wave PAW code, using r²SCAN+U, with spin. That is r²SCAN, a meta-GGA functional, with Dudarev's U of 1.4 eV on Ti, 1 eV on V, 1 eV on Cr, 1.7 eV on Mn, 2.5 eV on Fe, 2.3 eV on Co, 2.4 eV on Ni, 2.7 eV on Mo and 3 eV on W. DFT starts from a learned potential's guess (PET-MAD or PET-OMat) where that lies near the starting structure, and from the starting structure too where the guess goes far. A few collinear magnetic orders are tried wherever a moment survives, and the relaxation keeps the starting symmetry unless such an order, or an order of the orbitals, lowers it. All this is at 0 K, for perfectly ordered crystals, without zero-point energy, spin–orbit coupling or long-range dispersion forces. Each U acts on the metal's d orbitals, made orthogonal to its neighbours' orbitals. Shinagawa et al. fitted the values to oxides' enthalpies and cathodes' voltages (2026, arXiv:2611.35542), and we refitted V's and Fe's to measured enthalpies, since theirs act on other orbitals and are too strong on these. With a U the d electrons can settle in several states. So where a magnetic ion's electrons have a choice of orbitals, or a magnet has little or no gap, the DFT code searches for the lowest state within the cell. Where its orbitals have less symmetry than the crystal, the atoms are free to follow. Bonding puts some charge into orbitals that are formally empty, most often under 0.4 of an electron for each orbital and spin, but up to about 0.75 in those that point at the anions around trivalent or tetravalent Mn or Ni. So a d shell's printed occupations add up to more than its ion's count, by about 0.3 for a divalent ion in an oxide, 1 for a trivalent one, 2 for a tetravalent one, and 2 to 4.5 where it is formally empty.", "caveats": ["The reference energies of O₂, F₂, Cl₂ and each metal with a U, and most values of U, were fitted to measured formation enthalpies, which may have included this crystal's."]}, "caution": "Some of these results are doubtful; see the notes after them.", "values": {"volume_Å3_per_atom": 10.35, "density_g_per_cm3": 4.97, "formation_energy_eV_per_atom": -2.508, "band_gap_eV": 2.88, "least_direct_gap_eV": 2.9, "magnetic_order": "antiferromagnetic", "net_spin_moment_μB_per_formula_unit": 0.0, "largest_atomic_spin_moment_μB": 2.59}, "structure": {"cell": {"a": 5.08, "c": 13.897}, "sites": [["Co", "6c", 0, 0, 0.1432], ["Ti", "6c", 0, 0, 0.3546], ["O", "18f", 0.0183, 0.3719, 0.9208]], "relaxed_in": "r²SCAN+U (U = 2.3 eV on Co and 1.4 eV on Ti)", "starting_structure": "a measured one from the Crystallography Open Database", "before_relaxation": {"space_group": "R-3", "cell": {"a": 5.065, "c": 13.92}, "sites": [["Co", "6c", 0, 0, 0.1451], ["Ti", "6c", 0, 0, 0.3535], ["O", "18f", 0.0203, 0.3777, 0.9217]]}}, "measured": ["Measured at an unlisted temperature: a = 5.065 Å and c = 13.920 Å (Newnham et al., Acta Crystallographica 17, 240, 1964; COD 2310633). The relaxed volume is 0.4% larger. In the measured cell, the relaxed fractional coordinates put every atom within 0.03 Å of its measured place."], "notes_on_the_results": {"notes": ["Relaxed CoTiO₃: space group R-3, 10 atoms in the primitive cell, 10.35 Å³ per atom, 4.97 g/cm³", "Neighbours: Co has 6 O (3 at 2.05 and 3 at 2.19 Å) [CoO₆ octahedron, angles 76 to 103°]. Ti has 6 O (3 at 1.88 and 3 at 2.09 Å) [TiO₆ octahedron, uneven bonds, angles 80 to 103°]. O has 2 Ti at 1.88 and 2.09 Å and 2 Co at 2.05 and 2.19 Å. The shortest Co–Ti distance is 2.94 Å, Ti–Ti 2.99 Å and Co–Co 3.00 Å.", "Formation energy: −2.508 eV per atom, from Co's fitted energy, Ti's fitted energy and O₂'s fitted energy.", "Magnetism: antiferromagnetic, with no net moment. Spins are parallel out to 3.00 Å, and opposed in all of the Co–Co pairs at 3.98 Å and in none at 5.08 Å. The moments within atomic spheres, whose radii are about 0.4 of each atom's shortest bond and so grow with it, are Co ±2.59, Ti ±0.04, O ±0.05 μB.", "This is the lowest state found from nine collinear starts. On the structure relaxed from parallel spins, rougher runs with fewer k-points give the states these energies in meV per Co, by the share of Co–Co pairs that are opposed: this order (none at 3.00 Å and all at 3.98 Å), −3.1; parallel, 0; 1/3 at 3.00 Å and none at 3.98 Å, +1.6; 1/3 at 3.00 Å and all at 3.98 Å, +2.3; all at 3.00 Å and all at 3.98 Å, +8.4. With the full k-points, and relaxed only where that promised a gain, this state lies 3.1 meV per Co below parallel spins. Relaxing this order promised next to no gain, so its structure is the one to which the parallel start relaxed. The list leaves out further states, from +4.9 up.", "Occupations of the d shells' natural orbitals, out of 1 for each spin, with U = 2.3 eV on Co and 1.4 eV on Ti: Co, majority 1.00 × 3, 0.99 × 2 and minority 0.99 × 2, 0.11 × 2, 0.05; Ti, majority 0.29 × 2, 0.18 × 3 and minority 0.29 × 2, 0.16 × 3.", "These electrons may settle in several states, and this is the lowest that a search found in this cell.", "Band gap (r²SCAN+U): 2.88 eV, indirect. The least direct gap is 2.90 eV. That is in the zone of the magnetic cell, which is twice as large as the crystal's primitive cell and folds its bands."]}, "run_times": {"this_calculation": ["r²SCAN+U single point, 14 runs: from 5 s (10 atoms, 4×4×4 k-mesh, spin-polarised, light settings) to 68 s (20 atoms, 32 k-points, spin-polarised, light settings) on 4 vCPUs, summing to 5.5 min.", "r²SCAN+U single point, 3 runs (spin-polarised): from 19 s (20 atoms, 256 k-points) to 62 s (10 atoms, 8×8×8 k-mesh) on 16 vCPUs (Intel Xeon), summing to 1.8 min.", "r²SCAN+U search for the lowest filling of the orbitals, 2 runs (spin-polarised, light settings): 5 s (20 atoms, 16 k-points) and 53 s (10 atoms, 3×3×3 k-mesh) on 4 vCPUs.", "r²SCAN+U relaxation (10 atoms, 98 k-points, spin-polarised, 9 steps): 19 s on 16 vCPUs (AMD EPYC).", "r²SCAN+U single point with band energies, 2 runs (20 atoms, 256 k-points, spin-polarised): 16 s (bands at 14 k-points) and 17 s (bands at 46 k-points) on 16 vCPUs (Intel Xeon).", "Together these used 69 vCPU-minutes."]}}